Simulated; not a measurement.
{"material": "amorphous Mg₀.₆Ti₀.₄O₁.₄ on Si", "family": "amorphous insulators on silicon, germanium and other cubic channels", "design": {"channel": "Si", "host": "Mg", "guest": "Ti", "share": 0.4, "nitrogen": 0}, "what": "one cell of amorphous Mg₀.₆Ti₀.₄O₁.₄", "formula": "Mg30Ti20O70", "method": "Quenched from the melt with the learned potential PET-MAD, which also gave the vibrations, and relaxed with its cell in r²SCAN (our DFT code). The gap with vibrations is from one snapshot, so its difference from the gap at rest is noisy. A gap is at Γ. It passes over one filled level for every 20 anions, and up to as many empty ones that are spread over fewer than ten atoms. The optical permittivity is from r²SCAN in VASP.", "check_against_measurements": {"summary": "This method failed its check, against internal photoemission from one group on 12 channels and photoemission from seven groups on silicon. Between channels, a change in the insulator's conduction edge over the channel's valence edge was 0.68 eV off (root mean square), where 0.5 was allowed and predicting no change gives 0.70. A change of insulator was 0.69 eV off for electrons, against 0.64, and 0.87 for holes, against 0.92. Without silica, both were about twice as far off as predicting no change. Against internal photoemission, the conduction edges of insulators other than silica lay 0.5 eV too low on silicon, on average, and 0.5 eV too high on germanium. Barriers for holes were 0.7 eV too high on average, and Al₂O₃'s and HfO₂'s on silicon 0.9 to 2.3 eV too high. Nine of the alloy channels weren't compared, SiGe among them. The channel's gap, which the barrier for electrons subtracts, is unchecked, as are the density, the permittivity and the bonds.", "properties": {}}, "caveats": ["By our own rule, a cell is partly crystallised if its cations' strongest Bragg peak is over half a perfect crystal's. Glassy ones have 0.15 to 0.4 of it, and some lie between.", "The hybrid's gaps of these glasses can miss those of real films by about 2 eV either way. Silica's is 9.9 eV against a measured 8.9 (Afanas'ev and Stesmans, 2000)."], "quench_ps": 14.7, "partly_crystallised": false, "density_g_cm3": 3.258, "optical_permittivity_zz": 3.623, "gap_ev": {"r2scan": 3.85, "hse06": 5.081, "dielectric_dependent_pbe0": 6.116, "dielectric_dependent_pbe0_with_vibrations": 5.979}, "cations": {"Mg": {"anions_around": 4.967, "median_bond_angstrom": 2.035}, "Ti": {"anions_around": 5.05, "median_bond_angstrom": 1.889}}, "largest_force_left_ev_angstrom": 0.057, "structure_from_learned_potential": {"lattice_angstrom": [[11.279, 0.0, 0.0], [0.0, 11.279, 0.0], [0.0, 0.0, 11.279]], "sites_fractional": [["O", 0.3603, 0.6473, 0.4201], ["Mg", 0.3753, 0.0087, 0.1159], ["O", 0.5713, 0.1714, 0.8652], ["O", 0.7821, 0.4474, 0.936], ["Mg", 0.9447, 0.0969, 0.7138], ["O", 0.8476, 0.1431, 0.3274], ["Mg", 0.3009, 0.2718, 0.0495], ["Ti", 0.0744, 0.7122, 0.9597], ["O", 0.7117, 0.5788, 0.5476], ["Mg", 0.0566, 0.8674, 0.7288], ["O", 0.3913, 0.889, 0.4868], ["O", 0.4307, 0.6949, 0.6452], ["O", 0.9823, 0.4911, 0.5609], ["Ti", 0.8451, 0.5093, 0.472], ["O", 0.0864, 0.0393, 0.8068], ["O", 0.8913, 0.2489, 0.7995], ["O", 0.4715, 0.0042, 0.2724], ["O", 0.4506, 0.34, 0.2891], ["Mg", 0.7885, 0.8561, 0.8583], ["Mg", 0.8778, 0.3123, 0.9646], ["O", 0.3962, 0.626, 0.8718], ["O", 0.5116, 0.0222, 0.6584], ["O", 0.594, 0.7767, 0.4782], ["O", 0.0908, 0.2346, 0.3186], ["O", 0.2382, 0.4772, 0.3102], ["Mg", 0.6203, 0.4123, 0.6061], ["Ti", 0.7564, 0.5906, 0.9788], ["Ti", 0.9351, 0.3494, 0.6784], ["Mg", 0.5942, 0.6549, 0.1827], ["Mg", 0.8838, 0.9565, 0.2804], ["O", 0.2243, 0.8522, 0.6621], ["Mg", 0.8057, 0.2357, 0.4759], ["O", 0.7483, 0.1954, 0.9985], ["Mg", 0.7382, 0.742, 0.3861], ["Ti", 0.9184, 0.6435, 0.19], ["O", 0.5785, 0.5373, 0.3194], ["O", 0.1296, 0.618, 0.8427], ["Mg", 0.521, 0.6215, 0.4956], ["O", 0.9623, 0.7056, 0.6778], ["Ti", 0.6255, 0.9273, 0.1255], ["O", 0.2311, 0.7972, 0.9497], ["O", 0.2039, 0.6101, 0.6013], ["O", 0.7273, 0.8503, 0.6711], ["Ti", 0.5298, 0.9069, 0.3903], ["O", 0.2503, 0.8962, 0.1773], ["Ti", 0.2207, 0.1252, 0.8468], ["O", 0.542, 0.266, 0.6633], ["Mg", 0.3688, 0.295, 0.6166], ["O", 0.4688, 0.3338, 0.0032], ["Mg", 0.4638, 0.0336, 0.8309], ["Mg", 0.7817, 0.6801, 0.6787], ["O", 0.8362, 0.385, 0.371], ["O", 0.955, 0.9592, 0.6076], ["O", 0.9454, 0.7986, 0.212], ["O", 0.4768, 0.8613, 0.8167], ["Mg", 0.4035, 0.5246, 0.2948], ["Mg", 0.7384, 0.1474, 0.8194], ["O", 0.6333, 0.2873, 0.4505], ["O", 0.6571, 0.2705, 0.1907], ["O", 0.3699, 0.617, 0.1496], ["O", 0.1818, 0.2618, 0.9167], ["O", 0.0578, 0.9859, 0.3136], ["Mg", 0.9728, 0.3549, 0.2663], ["Ti", 0.2836, 0.757, 0.5191], ["O", 0.3145, 0.1458, 0.7191], ["O", 0.8444, 0.0161, 0.8416], ["O", 0.0427, 0.4358, 0.7666], ["Ti", 0.7891, 0.9543, 0.5629], ["Ti", 0.1263, 0.098, 0.2174], ["O", 0.1446, 0.6894, 0.13], ["Mg", 0.4972, 0.3262, 0.8224], ["Mg", 0.9827, 0.0013, 0.9458], ["Mg", 0.4083, 0.1678, 0.3168], ["O", 0.5411, 0.0698, 0.0733], ["O", 0.765, 0.619, 0.1564], ["O", 0.4443, 0.4679, 0.5581], ["O", 0.9896, 0.8323, 0.8955], ["Ti", 0.5667, 0.1388, 0.564], ["O", 0.1816, 0.0785, 0.506], ["O", 0.4569, 0.8389, 0.0731], ["Mg", 0.5393, 0.8428, 0.6507], ["Ti", 0.797, 0.1785, 0.1805], ["O", 0.5883, 0.6007, 0.0191], ["Mg", 0.3249, 0.7751, 0.7948], ["Ti", 0.309, 0.7732, 0.0907], ["O", 0.0252, 0.506, 0.2049], ["O", 0.765, 0.0099, 0.1601], ["O", 0.9138, 0.2768, 0.1291], ["Ti", 0.4285, 0.545, 0.7281], ["O", 0.5687, 0.4838, 0.764], ["O", 0.244, 0.4444, 0.0453], ["O", 0.3302, 0.0675, 0.9503], ["O", 0.3403, 0.4064, 0.7699], ["O", 0.8311, 0.8821, 0.4266], ["O", 0.4211, 0.1577, 0.4893], ["O", 0.9855, 0.2271, 0.5761], ["O", 0.9368, 0.6329, 0.0167], ["Mg", 0.43, 0.517, 0.008], ["Mg", 0.0766, 0.9395, 0.4825], ["Mg", 0.5428, 0.7492, 0.9289], ["Ti", 0.1239, 0.2214, 0.481], ["O", 0.6783, 0.8538, 0.9988], ["O", 0.7432, 0.6859, 0.8458], ["O", 0.1576, 0.795, 0.428], ["O", 0.624, 0.8163, 0.2563], ["O", 0.8699, 0.6266, 0.3644], ["O", 0.2841, 0.1527, 0.1858], ["O", 0.6342, 0.0096, 0.4591], ["Mg", 0.2716, 0.4966, 0.487], ["Mg", 0.3315, 0.0252, 0.5867], ["O", 0.7588, 0.116, 0.6134], ["O", 0.2217, 0.3333, 0.5296], ["Mg", 0.1912, 0.4313, 0.867], ["Ti", 0.5886, 0.2128, 0.0252], ["Mg", 0.115, 0.8224, 0.2598], ["Ti", 0.6024, 0.3682, 0.3156], ["Ti", 0.1862, 0.5294, 0.1718], ["Ti", 0.066, 0.5861, 0.6805], ["O", 0.0475, 0.0738, 0.0879], ["O", 0.7936, 0.3742, 0.6093]]}, "structure_after_r2scan": {"lattice_angstrom": [[11.1, 0.127, 0.119], [0.127, 11.349, -0.004], [0.119, -0.004, 11.359]], "sites_fractional": [["O", 0.3619, 0.6476, 0.4225], ["Mg", 0.3774, 0.01, 0.1088], ["O", 0.5719, 0.1715, 0.8638], ["O", 0.7891, 0.4503, 0.934], ["Mg", 0.9513, 0.0971, 0.7137], ["O", 0.8456, 0.1467, 0.3213], ["Mg", 0.2977, 0.278, 0.0543], ["Ti", 0.0739, 0.7133, 0.961], ["O", 0.7073, 0.5729, 0.5531], ["Mg", 0.0577, 0.8664, 0.7316], ["O", 0.3917, 0.8881, 0.488], ["O", 0.4349, 0.6935, 0.6453], ["O", 0.9806, 0.4928, 0.5651], ["Ti", 0.8444, 0.5083, 0.4731], ["O", 0.0872, 0.0387, 0.8118], ["O", 0.8962, 0.2474, 0.7948], ["O", 0.4786, 1.0, 0.2668], ["O", 0.4478, 0.3391, 0.2902], ["Mg", 0.7864, 0.8561, 0.8567], ["Mg", 0.8861, 0.313, 0.9582], ["O", 0.4, 0.6254, 0.8712], ["O", 0.503, 0.0217, 0.6596], ["O", 0.6, 0.7745, 0.4728], ["O", 0.0964, 0.2243, 0.3136], ["O", 0.2365, 0.4823, 0.311], ["Mg", 0.6174, 0.4064, 0.6041], ["Ti", 0.7595, 0.5904, 0.9817], ["Ti", 0.938, 0.3485, 0.6728], ["Mg", 0.5982, 0.6557, 0.1882], ["Mg", 0.8796, 0.9659, 0.2816], ["O", 0.2279, 0.8487, 0.6671], ["Mg", 0.809, 0.2351, 0.474], ["O", 0.753, 0.1999, 0.9937], ["Mg", 0.7519, 0.7549, 0.3792], ["Ti", 0.9193, 0.6425, 0.1911], ["O", 0.5782, 0.5341, 0.3189], ["O", 0.1289, 0.6174, 0.8445], ["Mg", 0.5257, 0.6201, 0.4951], ["O", 0.9577, 0.7052, 0.6854], ["Ti", 0.6286, 0.9331, 0.1291], ["O", 0.2324, 0.7943, 0.9536], ["O", 0.2022, 0.6108, 0.6035], ["O", 0.7257, 0.8474, 0.6712], ["Ti", 0.5311, 0.9051, 0.3909], ["O", 0.2373, 0.9105, 0.1765], ["Ti", 0.2188, 0.1282, 0.8482], ["O", 0.5359, 0.2626, 0.6617], ["Mg", 0.3623, 0.2982, 0.616], ["O", 0.4676, 0.3355, 0.002], ["Mg", 0.474, 0.0274, 0.8348], ["Mg", 0.7762, 0.6752, 0.6826], ["O", 0.846, 0.3833, 0.3746], ["O", 0.9573, 0.9577, 0.6141], ["O", 0.9317, 0.7982, 0.2208], ["O", 0.4843, 0.8572, 0.8172], ["Mg", 0.4029, 0.5287, 0.2958], ["Mg", 0.7407, 0.1526, 0.8136], ["O", 0.6335, 0.2862, 0.4491], ["O", 0.6576, 0.2722, 0.1876], ["O", 0.3642, 0.6221, 0.1517], ["O", 0.1788, 0.2633, 0.925], ["O", 0.0522, 0.9843, 0.315], ["Mg", 0.9807, 0.3508, 0.2628], ["Ti", 0.2825, 0.7571, 0.5227], ["O", 0.2992, 0.1556, 0.7132], ["O", 0.8411, 0.0155, 0.8376], ["O", 0.0407, 0.435, 0.7675], ["Ti", 0.7907, 0.9545, 0.5693], ["Ti", 0.1341, 0.0795, 0.2115], ["O", 0.1369, 0.6953, 0.1362], ["Mg", 0.4906, 0.323, 0.8208], ["Mg", 0.9761, 0.0025, 0.9467], ["Mg", 0.4109, 0.1652, 0.312], ["O", 0.5421, 0.0731, 0.07], ["O", 0.7669, 0.6099, 0.1588], ["O", 0.4428, 0.4673, 0.5586], ["O", 0.9887, 0.8335, 0.8976], ["Ti", 0.5633, 0.1358, 0.5635], ["O", 0.1813, 0.0729, 0.5019], ["O", 0.4513, 0.8406, 0.0751], ["Mg", 0.5386, 0.8419, 0.648], ["Ti", 0.8028, 0.1829, 0.1738], ["O", 0.5885, 0.6018, 0.0257], ["Mg", 0.3306, 0.7754, 0.7977], ["Ti", 0.3041, 0.7787, 0.0951], ["O", 0.0259, 0.5048, 0.2029], ["O", 0.7684, 0.0142, 0.155], ["O", 0.9184, 0.2823, 0.1237], ["Ti", 0.4284, 0.5435, 0.7281], ["O", 0.5679, 0.4758, 0.7635], ["O", 0.2448, 0.4503, 0.0453], ["O", 0.3321, 0.0617, 0.9417], ["O", 0.3355, 0.4084, 0.7695], ["O", 0.841, 0.89, 0.4312], ["O", 0.4207, 0.1552, 0.4845], ["O", 0.9857, 0.2239, 0.5695], ["O", 0.9364, 0.636, 0.0181], ["Mg", 0.4304, 0.5205, 0.0082], ["Mg", 0.0696, 0.9408, 0.4806], ["Mg", 0.5496, 0.7467, 0.9295], ["Ti", 0.127, 0.2173, 0.473], ["O", 0.6784, 0.8562, 0.0022], ["O", 0.7371, 0.687, 0.8503], ["O", 0.1562, 0.7958, 0.4312], ["O", 0.6308, 0.8178, 0.2549], ["O", 0.8707, 0.6249, 0.3674], ["O", 0.2896, 0.1521, 0.1799], ["O", 0.6337, 0.0056, 0.4613], ["Mg", 0.2692, 0.4971, 0.4873], ["Mg", 0.3289, 0.0273, 0.5877], ["O", 0.7558, 0.1151, 0.6123], ["O", 0.219, 0.3333, 0.5217], ["Mg", 0.187, 0.4309, 0.87], ["Ti", 0.5905, 0.2148, 0.022], ["Mg", 0.1055, 0.8217, 0.2654], ["Ti", 0.6007, 0.3659, 0.3155], ["Ti", 0.1876, 0.5352, 0.1731], ["Ti", 0.0631, 0.5848, 0.6852], ["O", 0.0433, 0.0683, 0.0899], ["O", 0.7932, 0.3684, 0.609]]}, "run_times": ["r²SCAN and HSE06 on the channel's crystal in our DFT code (8 atoms): 26 s on 16 vCPUs (Intel Xeon).", "melt, quench and vibrations of the glass with PET-MAD, 6 runs (120 atoms): 4,976 to 8,808 s each on 4 vCPUs (AMD EPYC).", "r²SCAN relaxation of the glass in our DFT code, 6 runs (120 atoms): 245 to 860 s each on 16 vCPUs (AMD EPYC, Intel Xeon).", "levels of the glass in our DFT code, once with HSE06 and twice with dielectric-dependent PBE0, 6 runs (120 atoms): 356 to 1,437 s each on 16 vCPUs (AMD EPYC, Intel Xeon).", "melt and quench of the insulator on the channel with PET-MAD, 10 runs (236 atoms): 998 to 1,651 s each on 16 vCPUs (AMD EPYC, Intel Xeon).", "r²SCAN relaxation of the stack in our DFT code, 10 runs (236 atoms): 162 to 454 s each on 16 vCPUs (Intel Xeon)."]}